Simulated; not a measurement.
{"material": "amorphous Sb₁₄Ge₁₃Te₇₃", "family": "selector and phase-change alloys", "design": {"base": "Te", "second": "Ge", "second_percent": 13, "third": "Sb", "third_percent": 14, "fourth": null, "fourth_percent": 0}, "nominal_atomic_percent": {"Ge": 13.0, "Sb": 14.0, "Te": 73.0}, "method": "One cell of this glass, which learned potentials quenched from the melt and DFT then relaxed. One cell's values scatter about the glass's. The melts were cooled under a load, which was chosen to bring six trial glasses near their measured densities. So fast a quench leaves more disorder than a real glass has, and the composition may really crystallise or unmix. The cells were relaxed in r²SCAN+rVV10 at one k-point, without spin, first by VASP and then more tightly by our DFT code, which moved this cell's atoms by up to 0.07 Å. The density, the neighbours, the spectrum and HSE06's levels are our DFT code's, of the cells as it left them. The moduli, the formation energy and any dielectric constant are VASP's, of the cells as VASP had left them. A cell counts as relaxed if no force is over 0.15 eV/Å. A learned potential proposes how the ions follow a strain or a field, and directions in which it slides are pinned. That can leave one cell's modulus a fifth too high. The moduli are Voigt's averages, an upper bound. Neighbours are counted within 0.4 Å of the sum of their covalent radii but not across four-membered rings, and their means are over the atoms. The mean bond length averages each kind of bond's median. The formation energy is from the elements' crystals and molecules, whose runs had their own cutoff and k-meshes, with no correction. The electrons' responses are plain r²SCAN's. The spectrum is our DFT code's, of independent electrons on a 2×2×2 mesh, with the empty bands raised by HSE06's shift. Tauc's line is fitted where α is 100,000 to 400,000 per cm. The index is at 1550 nm, from that spectrum alone. The index leaves out the defects' absorption, below the Tauc gap or under 0.25 eV in r²SCAN. A nearly gapless cell's index can be a fifth from the others'. In plain r²SCAN this cell's gap is 0.27 eV at Γ, but 0.05 eV on the spectrum's mesh, so a gap at Γ overstates its band gap.", "check_against_measurements": {"summary": "Against measurements on chalcogenide films and glasses, this method's mean error, and its root-mean-square error in a change, were: density 3% low and 4% (32 cases, and 1 with no value); Young's modulus 14% low and 20% (32 cases); index 7% high and 11% (18 cases); dielectric constant κ 4% high and 24% (8 cases, and 2 with no value); Tauc gap 22% low and 29% (27 cases). Over amorphous materials of all sorts, they were 1% high and 2% for 50 bond lengths, and 1% high and 13% for 53 coordination numbers. Between like materials the Tauc gap did no better than predicting no change. There were too few cases to judge dielectric constant κ. No formation energy or thermal conductivity was compared. The check didn't have our DFT code's relaxation, spectra and levels, so the errors with those are untested.", "properties": {"density": {"bar": "met", "least_change_taken_as_resolved": "10%"}, "Young's modulus": {"bar": "missed, with an error in a change of 20%, against a bar of 13% and 44% for predicting no change", "least_change_taken_as_resolved": "22%"}, "refractive index": {"bar": "missed, with an error in a change of 11%, against a bar of 3.5% and 22% for predicting no change", "least_change_taken_as_resolved": "13%"}, "mean bond length": {"bar": "missed, with an error in a change of 2.7% among films, against a bar of 2% and 22% for predicting no change", "least_change_taken_as_resolved": "4%"}, "mean coordination number": {"bar": "missed, with an error in a change of 13% (15% among films), against a bar of 10% and 69% for predicting no change", "least_change_taken_as_resolved": "17%"}}, "failed": {"Tauc gap, between like materials": "an error in a change of 29%, against a bar of 9% and 24% for predicting no change"}}, "atoms_in_the_cell": {"Ge": 13, "Sb": 14, "Te": 73}, "density_g_per_cm3": 5.81, "youngs_modulus_gpa": null, "mean_coordination": 2.56, "mean_bond_length_angstrom": 2.83, "formation_energy_ev_per_atom": 0.053, "refractive_index": 5.041, "tauc_gap_ev": 0.434, "bulk_modulus_gpa": null, "shear_modulus_gpa": null, "hse06_gap_between_levels_at_gamma_ev": 0.42, "failures": ["It gave no response to a field. As VASP had left it, its gap in r²SCAN is under 0.25 eV, which is too narrow for a finite field."], "structure_from_the_learned_potential": {"cubic_cell_side_angstrom": 14.884, "positions_angstrom": {"Ge": [[6.212, 10.922, 14.685], [4.249, 12.431, 8.622], [11.022, 13.831, 12.169], [6.746, 13.607, 11.8], [1.138, 4.073, 4.979], [0.999, 3.594, 12.808], [13.865, 10.723, 11.602], [7.396, 5.979, 14.07], [0.768, 0.507, 6.013], [0.077, 7.256, 12.652], [13.507, 0.824, 14.206], [11.43, 8.612, 9.972], [8.088, 1.312, 2.756]], "Sb": [[1.04, 5.233, 8.951], [0.987, 11.189, 2.251], [3.719, 6.202, 11.512], [1.459, 7.887, 4.634], [9.898, 0.115, 8.345], [6.887, 11.709, 4.871], [6.197, 7.66, 5.173], [9.07, 9.392, 7.029], [1.518, 2.155, 1.572], [9.091, 5.362, 11.014], [5.242, 3.3, 0.657], [4.909, 4.005, 4.627], [12.438, 3.175, 6.81], [12.97, 1.866, 10.581]], "Te": [[0.25, 7.144, 1.758], [10.287, 4.269, 4.515], [10.982, 1.502, 12.911], [3.011, 9.084, 2.011], [2.618, 8.77, 7.137], [9.187, 4.362, 0.26], [5.996, 4.514, 12.468], [7.296, 5.344, 3.061], [0.953, 13.275, 9.933], [10.377, 2.876, 8.944], [4.663, 8.923, 13.698], [8.195, 6.513, 6.912], [6.801, 5.828, 9.22], [9.301, 10.069, 9.817], [6.305, 0.79, 8.797], [13.78, 4.692, 11.292], [6.022, 9.959, 7.093], [13.23, 9.513, 8.325], [7.295, 1.458, 14.721], [0.935, 9.913, 13.337], [6.957, 3.193, 6.527], [4.811, 1.705, 3.012], [12.93, 12.539, 13.425], [2.044, 13.746, 3.81], [3.476, 6.177, 7.412], [10.792, 1.953, 2.572], [3.577, 11.032, 10.834], [3.12, 12.224, 5.881], [5.824, 6.834, 1.139], [11.414, 0.648, 5.948], [11.31, 4.751, 13.256], [3.298, 14.836, 9.279], [11.546, 9.506, 2.638], [0.699, 11.772, 7.592], [13.532, 13.595, 6.396], [2.277, 4.994, 2.793], [5.948, 9.444, 11.291], [8.124, 13.472, 2.351], [6.877, 1.326, 11.559], [14.689, 10.174, 4.586], [5.423, 14.142, 5.748], [6.84, 12.815, 9.276], [8.559, 7.781, 12.616], [10.986, 6.212, 9.104], [2.293, 5.939, 13.912], [11.769, 8.512, 6.21], [2.908, 2.839, 6.45], [2.905, 3.675, 10.504], [12.346, 5.696, 3.272], [9.326, 12.302, 6.377], [0.342, 0.844, 12.071], [8.827, 12.498, 12.933], [8.384, 9.028, 4.014], [14.533, 5.991, 6.013], [13.971, 9.554, 0.654], [10.305, 10.745, 0.47], [11.537, 14.32, 1.235], [8.072, 9.101, 0.821], [13.939, 13.732, 2.657], [12.259, 8.676, 12.385], [10.556, 12.835, 3.792], [10.94, 7.054, 1.343], [3.2, 1.936, 14.127], [7.929, 0.811, 5.5], [14.157, 3.348, 0.272], [0.843, 14.328, 0.589], [5.605, 14.206, 0.611], [12.03, 13.698, 9.731], [14.765, 2.157, 8.236], [4.855, 11.26, 2.151], [4.465, 12.917, 12.953], [1.292, 7.796, 10.317], [14.327, 2.2, 4.284]]}}, "structure_relaxed_by_dft": {"cubic_cell_side_angstrom": 15.065, "positions_angstrom": {"Ge": [[6.35, 11.092, 14.841], [4.199, 12.533, 8.866], [11.157, 14.001, 12.275], [6.965, 13.728, 11.934], [1.165, 4.103, 4.983], [1.08, 3.622, 13.037], [14.035, 10.93, 11.759], [7.454, 6.045, 14.218], [0.761, 0.492, 6.192], [0.179, 7.444, 12.807], [13.622, 0.802, 14.343], [11.583, 8.726, 10.046], [8.212, 1.441, 2.835]], "Sb": [[1.018, 5.297, 9.218], [0.775, 11.389, 2.359], [3.902, 6.237, 11.711], [1.554, 7.978, 4.388], [10.096, 0.232, 8.505], [6.775, 12.138, 4.798], [6.344, 7.499, 5.1], [9.03, 9.621, 7.185], [1.491, 2.144, 1.584], [8.957, 5.504, 10.935], [5.287, 3.281, 0.699], [4.982, 4.049, 4.781], [12.645, 3.207, 6.84], [13.234, 1.888, 10.753]], "Te": [[0.461, 7.163, 1.775], [10.661, 4.577, 4.618], [11.111, 1.472, 13.006], [3.049, 9.419, 1.955], [3.123, 8.993, 7.273], [9.296, 4.414, 0.264], [6.094, 4.451, 12.684], [7.418, 5.311, 2.977], [0.957, 13.351, 10.122], [10.649, 2.971, 9.071], [4.789, 9.066, 13.918], [8.43, 6.549, 6.898], [6.762, 6.124, 9.073], [9.454, 10.205, 9.889], [6.233, 0.581, 8.864], [13.972, 4.726, 11.423], [5.812, 9.768, 7.026], [13.31, 9.658, 8.318], [7.371, 1.431, 14.955], [0.902, 10.126, 13.522], [6.883, 3.187, 6.927], [4.875, 1.748, 3.113], [13.051, 12.729, 13.589], [1.998, 13.738, 3.783], [3.338, 6.212, 7.189], [10.945, 1.944, 2.642], [3.569, 11.23, 11.127], [3.107, 12.474, 5.989], [5.903, 6.904, 1.147], [11.537, 0.683, 6.048], [11.315, 4.792, 13.358], [3.305, 14.959, 9.532], [11.787, 8.972, 2.545], [0.763, 11.973, 7.616], [13.778, 13.735, 6.513], [2.465, 5.043, 2.898], [5.939, 9.631, 11.431], [8.246, 13.661, 2.572], [7.223, 1.224, 11.454], [14.842, 10.184, 4.667], [5.511, 14.586, 5.86], [6.848, 12.768, 9.462], [8.59, 7.804, 12.663], [11.052, 6.335, 9.182], [2.362, 6.057, 14.056], [11.62, 8.908, 6.274], [2.933, 3.017, 6.585], [2.999, 3.787, 10.631], [12.835, 5.854, 3.421], [9.168, 12.56, 6.442], [0.375, 0.807, 12.253], [9.038, 12.583, 13.068], [8.269, 9.275, 3.988], [14.706, 6.113, 5.829], [14.109, 9.409, 0.577], [10.412, 10.826, 0.926], [11.527, 14.533, 1.285], [8.198, 9.143, 1.097], [13.928, 13.908, 2.703], [12.394, 8.847, 12.45], [10.663, 13.046, 4.007], [11.226, 6.753, 0.858], [3.228, 1.924, 14.368], [8.018, 0.976, 5.69], [14.375, 3.364, 0.241], [0.726, 14.526, 0.688], [5.659, 14.401, 0.724], [12.192, 13.908, 9.849], [14.983, 2.146, 8.371], [4.914, 11.522, 2.101], [4.678, 13.118, 13.219], [1.408, 7.849, 10.416], [14.526, 2.181, 4.377]]}}, "structure_as_vasp_had_left_it": {"cubic_cell_side_angstrom": 15.073, "positions_angstrom": {"Ge": [[6.339, 11.111, 14.842], [4.205, 12.547, 8.873], [11.171, 14.015, 12.286], [6.97, 13.738, 11.934], [1.154, 4.118, 5.004], [1.074, 3.637, 13.048], [14.05, 10.943, 11.744], [7.468, 6.037, 14.222], [0.776, 0.494, 6.202], [0.166, 7.452, 12.797], [13.641, 0.806, 14.367], [11.599, 8.724, 10.043], [8.22, 1.447, 2.828]], "Sb": [[1.042, 5.317, 9.189], [0.783, 11.4, 2.369], [3.897, 6.256, 11.721], [1.504, 7.973, 4.4], [10.093, 0.211, 8.503], [6.792, 12.116, 4.785], [6.338, 7.489, 5.11], [9.031, 9.616, 7.185], [1.505, 2.169, 1.604], [8.988, 5.49, 10.954], [5.303, 3.286, 0.696], [4.986, 4.052, 4.775], [12.649, 3.199, 6.834], [13.232, 1.889, 10.759]], "Te": [[0.425, 7.173, 1.773], [10.636, 4.53, 4.597], [11.124, 1.485, 13.024], [3.046, 9.41, 1.972], [3.127, 8.993, 7.279], [9.304, 4.393, 0.246], [6.094, 4.457, 12.68], [7.405, 5.303, 2.978], [0.957, 13.381, 10.161], [10.648, 2.956, 9.073], [4.784, 9.069, 13.921], [8.433, 6.541, 6.909], [6.781, 6.111, 9.1], [9.473, 10.211, 9.895], [6.23, 0.582, 8.859], [13.967, 4.732, 11.43], [5.824, 9.774, 7.034], [13.324, 9.651, 8.302], [7.388, 1.426, 14.963], [0.907, 10.136, 13.519], [6.892, 3.181, 6.919], [4.871, 1.743, 3.112], [13.076, 12.739, 13.59], [2.002, 13.76, 3.807], [3.349, 6.207, 7.203], [10.958, 1.955, 2.651], [3.566, 11.238, 11.135], [3.111, 12.479, 6.01], [5.904, 6.91, 1.132], [11.541, 0.663, 6.04], [11.35, 4.794, 13.358], [3.319, 14.981, 9.545], [11.79, 9.021, 2.544], [0.769, 11.987, 7.657], [13.795, 13.741, 6.531], [2.45, 5.068, 2.915], [5.948, 9.642, 11.432], [8.253, 13.668, 2.558], [7.22, 1.229, 11.458], [14.827, 10.207, 4.677], [5.515, 14.568, 5.859], [6.858, 12.766, 9.463], [8.607, 7.806, 12.677], [11.067, 6.325, 9.181], [2.354, 6.07, 14.072], [11.622, 8.857, 6.28], [2.932, 3.019, 6.597], [2.997, 3.795, 10.648], [12.781, 5.864, 3.389], [9.192, 12.545, 6.431], [0.382, 0.82, 12.262], [9.046, 12.59, 13.071], [8.281, 9.249, 3.994], [14.685, 6.111, 5.855], [14.121, 9.447, 0.575], [10.396, 10.858, 0.916], [11.548, 14.531, 1.284], [8.195, 9.15, 1.077], [13.954, 13.918, 2.716], [12.408, 8.855, 12.451], [10.688, 13.054, 3.982], [11.224, 6.783, 0.894], [3.228, 1.938, 14.375], [8.027, 0.961, 5.689], [14.381, 3.373, 0.257], [0.751, 14.55, 0.702], [5.659, 14.411, 0.728], [12.207, 13.915, 9.856], [14.983, 2.158, 8.38], [4.901, 11.528, 2.108], [4.674, 13.132, 13.221], [1.413, 7.868, 10.407], [14.537, 2.182, 4.382]]}}, "notes_on_the_results": {"why_null": "Values of youngs_modulus_gpa, bulk_modulus_gpa and shear_modulus_gpa that aren't known to be sound are left out."}, "run_times": ["melt and quench on a learned NEP in LAMMPS, and an anneal on PET-MAD-S 1.6, 6 runs (100 atoms): 741 to 1,297 s each on 4 vCPUs (AMD EPYC, Intel Xeon).", "r²SCAN+rVV10 relaxation in our DFT code, 4 runs (100 atoms): 74 to 293 s each on 8 vCPUs (AMD EPYC).", "r²SCAN optical spectrum and HSE06 levels in our DFT code, 4 runs (100 atoms): 137 to 270 s each on 16 vCPUs (AMD EPYC)."]}